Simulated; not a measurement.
{"formula": "C16H18N2O", "space_group": "P-1", "property": "relaxed structure and formation energy", "method": {"name": "r²SCAN+rVV10", "program": "dft", "known_error": "On molecular and organic crystals with hydrogen in our tests, none with a Hubbard U, it put 14 formation energies 0.1 eV per atom below their measured enthalpies, and made volumes 5% too small, on average. Its competing phases and elements may have used any of our builds. Put on one zero, their energies agreed within 0.13 meV per atom in nine of ten, but about one magnetic run in fifty ended in another state."}, "notes": ["The hull is built from a list of measured and predicted phases of these elements, in the same method. Most of those were relaxed by a learned potential and then loosely by DFT, which in a few left the potential's cell as it was.", "The formation energy leaves out zero-point energy, which matters with so much hydrogen, and in our tests those of compounds rich in N–H bonds lay 0.06 to 0.19 eV per atom below their measured enthalpies.", "The cohesive energy is relative to free atoms, and not to free molecules.", "An organic compound can lie far above the hull and still keep, since its bonds change only over high barriers.", "The groups are judged by their atoms' distances, and leave out bonds to metals.", "A label such as C1 counts that element's sites, in the structure's order.", "The formation energy is relative to graphite, H₂ molecules, O₂ molecules and N₂ molecules.", "Our list of phases has no other structure of this formula, so none was compared.", "In a crystal of molecules, the gap in r²SCAN+rVV10 was typically 35 to 45% narrower than by G₀W₀ in our tests."], "structure": {"cell": {"a": 8.7, "b": 9.311, "c": 9.473, "alpha": 112.84, "beta": 101, "gamma": 102.47}, "sites": [["C", "2i", -0.0072, 0.3805, 0.3177], ["C", "2i", 0.0483, 0.5325, 0.7663], ["C", "2i", 0.0747, 0.5851, 0.226], ["C", "2i", 0.1101, 0.0522, 0.8074], ["C", "2i", 0.1581, 0.4085, 0.392], ["C", "2i", 0.1587, 0.0303, 0.6709], ["C", "2i", 0.1718, 0.2044, 0.9428], ["C", "2i", 0.2398, 0.6135, 0.3014], ["C", "2i", 0.2817, 0.5247, 0.3826], ["C", "2i", 0.2681, 0.1615, 0.6658], ["C", "2i", 0.2824, 0.3347, 0.9395], ["C", "2i", 0.2903, 0.2202, 0.4531], ["C", "2i", 0.33, 0.3143, 0.803], ["C", "2i", 0.323, 0.9307, 0.1664], ["C", "2i", 0.4514, 0.8265, 0.8021], ["C", "2i", 0.4422, 0.1017, 0.2782], ["H", "2i", 0.023, 0.9499, 0.8082], ["H", "2i", 0.0413, 0.6532, 0.1613], ["H", "2i", 0.1028, 0.709, 0.6735], ["H", "2i", 0.1124, 0.9123, 0.5647], ["H", "2i", 0.135, 0.222, 0.05], ["H", "2i", 0.1295, 0.3163, 0.5563], ["H", "2i", 0.1771, 0.5569, 0.826], ["H", "2i", 0.2419, 0.8904, 0.2277], ["H", "2i", 0.2478, 0.9296, 0.0592], ["H", "2i", 0.3375, 0.7066, 0.2991], ["H", "2i", 0.3296, 0.4541, 0.0436], ["H", "2i", 0.372, 0.7012, 0.7181], ["H", "2i", 0.3738, 0.9018, 0.8428], ["H", "2i", 0.4099, 0.5473, 0.4418], ["H", "2i", 0.3918, 0.8446, 0.1289], ["H", "2i", 0.4144, 0.4168, 0.8001], ["H", "2i", 0.4715, 0.1763, 0.0941], ["H", "2i", 0.483, 0.8973, 0.6145], ["O", "2i", 0.3467, 0.2127, 0.3298], ["N", "2i", 0.1976, 0.3244, 0.4828], ["N", "2i", 0.3188, 0.1363, 0.5293]], "relaxed_in": "r²SCAN+rVV10", "before_relaxation": {"source": "a measured one from the Crystallography Open Database", "space_group": "P-1", "cell": {"a": 8.934, "b": 9.518, "c": 9.561, "alpha": 110.13, "beta": 99.66, "gamma": 101.08}, "sites": [["C", "2i", 0.0026, 0.3779, 0.3181], ["C", "2i", 0.0361, 0.5331, 0.7628], ["C", "2i", 0.0781, 0.581, 0.2307], ["C", "2i", 0.105, 0.0644, 0.8089], ["C", "2i", 0.1571, 0.4022, 0.391], ["C", "2i", 0.1585, 0.0502, 0.6787], ["C", "2i", 0.167, 0.1965, 0.9403], ["C", "2i", 0.233, 0.6053, 0.3034], ["C", "2i", 0.2725, 0.5165, 0.3835], ["C", "2i", 0.273, 0.169, 0.677], ["C", "2i", 0.2807, 0.3148, 0.9398], ["C", "2i", 0.2956, 0.2236, 0.4622], ["C", "2i", 0.3342, 0.3028, 0.8096], ["C", "2i", 0.3422, 0.9525, 0.1927], ["C", "2i", 0.4474, 0.8225, 0.7896], ["C", "2i", 0.4491, 0.1102, 0.2929], ["H", "2i", 0.027, 0.981, 0.812], ["H", "2i", 0.054, 0.641, 0.174], ["H", "2i", 0.077, 0.698, 0.6733], ["H", "2i", 0.116, 0.954, 0.585], ["H", "2i", 0.13, 0.203, 0.029], ["H", "2i", 0.1445, 0.3108, 0.5484], ["H", "2i", 0.146, 0.557, 0.815], ["H", "2i", 0.274, 0.915, 0.252], ["H", "2i", 0.277, 0.958, 0.1], ["H", "2i", 0.315, 0.685, 0.298], ["H", "2i", 0.324, 0.41, 0.024], ["H", "2i", 0.378, 0.713, 0.722], ["H", "2i", 0.378, 0.891, 0.822], ["H", "2i", 0.381, 0.5353, 0.4348], ["H", "2i", 0.407, 0.877, 0.164], ["H", "2i", 0.411, 0.386, 0.811], ["H", "2i", 0.487, 0.184, 0.119], ["H", "2i", 0.4918, 0.8942, 0.6151], ["O", "2i", 0.3527, 0.2173, 0.3394], ["N", "2i", 0.1943, 0.3156, 0.4807], ["N", "2i", 0.3324, 0.1507, 0.5454]]}}, "values": {"formation_energy_eV_per_atom": -0.096, "energy_above_hull_meV_per_atom": 158, "cohesive_energy_eV_per_atom": 4.9, "band_gap_eV": 3.63, "gap_is_direct": false, "least_direct_gap_eV": 3.68, "density_g_per_cm3": 1.28, "volume_Å3_per_atom": 8.89, "magnetic_order": "none", "covalent_groups_of_non_metals_per_formula_unit": {"C16H18N2O": 1}, "dimensions_of_bonding": 0, "is_polar": false, "nearest_neighbours_Å": {"H–N": 1.01, "C–H": 1.08, "C–N": 1.28, "C–O": 1.33, "C–C": 1.39}, "neighbours": {"C1, C2, C3, C4, C6, C7, C8, C9, C11 and C13": "1 H at 1.08 to 1.09 Å and 2 C at 1.39 to 1.40 Å (C–C–C 119 to 121°)", "C5 and C10": "2 C at 1.39 to 1.40 Å and 1 N at 1.40 to 1.41 Å", "C12": "2 N at 1.28 and 1.37 Å and 1 O at 1.33 Å", "C14 and C15": "3 H at 1.09 Å and 1 C at 1.51 Å", "C16": "1 H at 1.09 Å, 1 O at 1.46 Å and 2 C at 1.51 Å", "H1, H2, H3, H4, H5, H7, H8, H9, H10, H11, H12, H13, H14, H15, H16, H17 and H18": "1 C at 1.08 to 1.09 Å", "H6": "1 N at 1.01 Å", "O": "2 C at 1.33 and 1.46 Å (118° apart)", "N1": "1 H at 1.01 Å and 2 C at 1.37 and 1.41 Å (C–N–C 126°)", "N2": "2 C at 1.28 and 1.40 Å (119° apart)"}, "lowest_mixture_of_other_formulas": [{"formula": "C", "share_of_atoms": 0.365}, {"formula": "CH4", "space_group": "I-43m", "share_of_atoms": 0.338, "formation_energy_eV_per_atom": -0.258, "structure_is_from": "the Materials Project"}, {"formula": "NH3·H2O", "space_group": "Pbca", "share_of_atoms": 0.189, "formation_energy_eV_per_atom": -0.675}, {"formula": "NH3", "space_group": "P2_13", "share_of_atoms": 0.108, "formation_energy_eV_per_atom": -0.365, "structure_is_from": "the Materials Project"}], "energy_above_that_mixture_meV_per_atom": 158}, "measured": ["Measured at an unlisted temperature: a = 8.934 Å, b = 9.518 Å, c = 9.561 Å, α = 110.13°, β = 99.66° and γ = 101.08° (Chemical Communications, 2005; COD 7100355). The relaxed volume is 9.2% smaller. In the measured cell, the relaxed fractional coordinates put every atom but H within 0.27 Å of its measured place, and every H within 0.40 Å. A measured place of H is often rough, above all where it was found with X-rays, which hardly see H and put it too near the atom that it is bonded to."], "notes_on_the_results": {"notes": ["DFT reaches this structure both by itself and after a learned potential has taken the relaxation's first steps. No distortion of lower symmetry was looked for, except any that an order of spins or orbitals brings, so the crystal may be unstable against one.", "Its volume ends 9% smaller than in the measured structure from which it began. The calculation leaves out thermal and zero-point expansion.", "The strongest bonds, judged by their lengths, form separate C₁₆H₁₈ON₂ groups, and the shortest contact between those is H–H at 2.19 Å. Between atoms other than H it is C–C at 3.26 Å.", "No moments survive from a start with parallel spins.", "The band gap is indirect, from the zone-boundary point k = (0.5, −0.5, 0) to the zone-boundary point k = (0, 0.5, −0.5). The least direct gap lies at the zone-boundary point k = (0, 0.5, −0.5). Here k is in the reciprocal axes of the conventional cell."]}, "run_times": {"relaxation_and_ground_state": ["The learned potential PET-MAD, first guess at the structure, which DFT may not use (74 atoms): 58 s on 4 vCPUs (AMD EPYC).", "r²SCAN+rVV10 single point, 2 runs (74 atoms, 18 k-points, spin-polarised): 24 to 35 s each on 16 vCPUs (Intel Xeon).", "r²SCAN+rVV10 relaxation, 5 runs (74 atoms): from 12 s (18 k-points, 2 steps) to 60 s (64 k-points, 2 steps) on 16 vCPUs (Intel Xeon), summing to 3.3 min.", "r²SCAN+rVV10 single point with band energies, 2 runs (74 atoms, 18 k-points): 39 s (bands at 59 k-points) and 56 s (bands at 76 k-points) on 16 vCPUs (Intel Xeon).", "Together these used 98 vCPU-minutes."]}}